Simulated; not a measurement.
{"formula": "CsIO3", "space_group": "R3m", "property": "phonon spectrum", "method": {"name": "harmonic phonons by finite displacements in r²SCAN", "program": "The DFT code for the forces and phonopy 4.13 for the interpolation, with our own scripts for the force constants and sums", "known_error": "In our tests of r²SCAN on insulators without moments, the highest optical frequency at Γ, without any longitudinal shift, was typically 1.3% from the measured one (91 crystals) and the entropy at 298 K 1.2% (62), with nine in ten within about 6 and 4%, but one soft polar mode was 30% too low."}, "notes": ["The force constants are from frozen waves at 8 distinct wavevectors, on a superlattice that is at least 16 Å across.", "The LO–TO splitting is from Born charges and ε∞ found by perturbation theory with r²SCAN.", "The optical frequencies at Γ are without the shift of the longitudinal modes.", "The sums over the modes are given whether or not the crystal survives to each temperature, and leave out anharmonicity and thermal expansion.", "An instability between the calculated wavevectors could be missed, as could a weak one to a uniform strain.", "The Debye temperature is that of a Debye spectrum with the same mean frequency, and can lie far from the usual one, which rests on the sound waves.", "The dispersion's lines are in the reciprocal axes of the conventional cell, and run from Γ up to the wave that doubles the primitive cell. A point with * is interpolated, which is least sure for the lowest branches, and can make a real mode imaginary. At ζ = 0 the longitudinal modes have their shift for that direction.", "Wavevectors q are in the reciprocal axes of the conventional cell.", "The values leave out spin–orbit coupling.", "The remaining notes are on the crystal's structure and ground state.", "The gap in r²SCAN is typically 20 to 30% too narrow, by our tests.", "With spin–orbit coupling a gap in r²SCAN is usually too narrow, so it needn't be nearer the real one than the gap without."], "values": {"has_imaginary_modes": false, "highest_frequency_cm-1": 806, "optical_frequencies_at_gamma_cm-1": [78, 78, 78, 127, 153, 153, 299, 299, 338, 740, 740, 767], "highest_longitudinal_frequency_at_gamma_cm-1": 806, "frequencies_at_zone_boundary_cm-1": {"q = (0, 1/2, 1)": [46, 55, 56, 74, 87, 102, 105, 135, 151, 312, 318, 353, 748, 770, 796], "q = (1/2, 0, 1/2)": [54, 56, 63, 64, 73, 94, 121, 156, 163, 304, 310, 353, 739, 757, 801], "q = (0, 0, 3/2)": [66, 66, 66, 77, 77, 80, 113, 125, 125, 316, 316, 350, 770, 770, 794]}, "dispersion_cm-1": {"(ζ, 0, 0)": {"ζ = 0": [0, 0, 0, 78, 78, 91, 127, 153, 166, 299, 312, 338, 740, 767, 806], "ζ = 3/8*": [36, 37, 62, 73, 76, 90, 123, 149, 159, 303, 315, 346, 745, 767, 803], "ζ = 3/4": [51, 61, 62, 73, 87, 98, 102, 139, 141, 311, 314, 355, 755, 766, 795], "ζ = 9/8*": [53, 58, 63, 79, 85, 96, 103, 133, 138, 312, 313, 358, 758, 765, 793], "ζ = 3/2": [46, 55, 56, 74, 87, 102, 105, 135, 151, 312, 318, 353, 748, 770, 796]}, "(ζ, ζ, 0)": {"ζ = 0": [0, 0, 0, 78, 78, 91, 127, 153, 166, 299, 312, 338, 740, 767, 806], "ζ = 1/6*": [27, 32, 50, 74, 79, 89, 125, 151, 162, 302, 314, 343, 743, 768, 804], "ζ = 1/4": [38, 46, 68, 70, 75, 91, 121, 150, 155, 305, 315, 347, 744, 768, 801], "ζ = 1/3*": [46, 55, 62, 68, 84, 96, 113, 144, 151, 308, 316, 350, 746, 769, 799], "ζ = 1/2": [46, 55, 56, 74, 87, 102, 105, 135, 151, 312, 318, 353, 748, 770, 796]}, "(0, 0, ζ)": {"ζ = 0": [0, 0, 0, 78, 78, 94, 127, 153, 153, 299, 299, 377, 740, 740, 784], "ζ = 3/8*": [24, 24, 43, 79, 79, 91, 122, 150, 150, 302, 302, 374, 745, 745, 786], "ζ = 3/4*": [46, 46, 62, 81, 81, 95, 107, 141, 141, 308, 308, 365, 755, 755, 790], "ζ = 9/8*": [60, 60, 64, 81, 81, 89, 109, 130, 130, 314, 314, 355, 765, 765, 794], "ζ = 3/2": [66, 66, 66, 77, 77, 80, 113, 125, 125, 316, 316, 350, 770, 770, 794]}}, "density_of_states": {"bin_width_cm-1": 50, "percent_of_modes": [7, 33, 15, 5, 0, 0, 15, 5, 0, 0, 0, 0, 0, 0, 4, 15, 1]}, "mean_frequency_cm-1": 273, "mean_frequency_by_element_cm-1": {"Cs": 63, "I": 188, "O": 372}, "debye_temperature_of_the_mean_frequency_K": 524, "widest_gap_cm-1": 362, "branch_groups": [{"branches": 9, "range_cm-1": [0, 166], "kinetic_energy_percent": {"O": 41, "Cs": 33, "I": 26}}, {"branches": 2, "range_cm-1": [299, 321], "kinetic_energy_percent": {"O": 93}}, {"branches": 1, "range_cm-1": [338, 377], "kinetic_energy_percent": {"O": 84, "I": 16}}, {"branches": 2, "range_cm-1": [739, 770], "kinetic_energy_percent": {"O": 88, "I": 12}}, {"branches": 1, "range_cm-1": [784, 806], "kinetic_energy_percent": {"O": 90}}], "zero_point_energy_meV_per_atom": 50.8, "vibrational_free_energy_meV_per_atom": {"50 K": 50, "100 K": 45, "200 K": 24, "298 K": -6, "600 K": -134, "1000 K": -362}, "vibrational_entropy_J_per_K_mol_atoms": {"50 K": 5.9, "100 K": 13.8, "200 K": 25.0, "298 K": 32.7, "600 K": 48.2, "1000 K": 60.5}, "isochoric_heat_capacity_J_per_K_mol_atoms": {"50 K": 9.0, "100 K": 13.9, "200 K": 18.2, "298 K": 20.5, "600 K": 23.4, "1000 K": 24.3}, "isochoric_specific_heat_at_298_K_J_per_g_K": 0.334, "mean_on_site_force_constant_N_per_m": {"Cs": 34, "I": 643, "O": 201}, "rms_displacement_along_one_axis_at_298_K_Å": {"Cs": 0.138, "I": 0.109, "O": 0.154}, "rms_displacement_along_one_axis_at_0_K_Å": {"Cs": 0.047, "I": 0.039, "O": 0.074}, "rms_displacement_by_axis_at_298_K_Å": {"Cs": {"c": 0.138, "perpendicular to c": 0.138}, "I": {"c": 0.104, "perpendicular to c": 0.112}, "O": {"c": 0.154, "perpendicular to c": 0.155}}}, "measured": ["Measured on CsIO3 (phase not stated): standard entropy 40 cal/(mol K) (298 K).", "Measured on CsIO3 (phase not stated): standard entropy 167 J/(mol K) (298 K)."], "structure": {"cell": {"a": 6.632, "c": 8.122}, "sites": [["Cs", "3a", 0, 0, 0], ["I", "3a", 0, 0, 0.4823], ["O", "9b", 0.1399, 0.8601, 0.3787]], "relaxed_in": "r²SCAN", "starting_structure": "a calculated one from the Open Quantum Materials Database"}, "ground_state": {"method": "r²SCAN", "program": "dft", "energy_above_hull_meV_per_atom": 0, "magnetic_order": "none"}, "notes_on_the_results": {"notes": ["The zone's boundary is listed only where a wave doubles the cell. The softest mode there has 61% of its kinetic energy on Cs, 23% on I and 16% on O, and moves the atoms mostly perpendicular to c."]}, "run_times": {"this_property": ["r²SCAN single point, 65 runs: from 12 s (5 atoms, 128 k-points) to 47 s (20 atoms, 32 k-points) on 4 vCPUs (AMD EPYC), summing to 30 min.", "r²SCAN DFPT permittivity and Born charges with their ground state (5 atoms, 108 k-points, further k-points of its own for the field's response): 15 s on 4 vCPUs (AMD EPYC).", "phonopy, phonon spectrum and thermal properties from given force constants (5 atoms): 2 s on 4 vCPUs (AMD EPYC).", "phonopy, phonon density of states from given force constants (5 atoms): 2 s on 4 vCPUs (AMD EPYC).", "phonopy, phonon dispersion from given force constants (5 atoms): 2 s on 4 vCPUs (AMD EPYC).", "Together these used 2.0 vCPU-hours."]}}